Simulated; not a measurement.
{"formula": "Na6ZnBr6Cl2", "space_group": "Fm-3m", "property": "band gap", "method": {"name": "HSE06, without phonons or spin–orbit coupling, but for the values that name the coupling", "program": "dft"}, "structure": {"cell": {"a": 11.497}, "sites": [["Na", "24d", 0, 0.25, 0.25], ["Zn", "4a", 0, 0, 0], ["Br", "24e", 0.2305, 0, 0], ["Cl", "8c", 0.25, 0.25, 0.25]], "relaxed_in": "r²SCAN+rVV10", "starting_structure": "a calculated one, made by putting other elements into a structure from the Materials Project or the Crystallography Open Database and relaxing it with the learned potential PET-OMat"}, "values": {"band_gap_eV": 4.75, "gap_type": "direct", "valence_top_at": "Γ", "conduction_bottom_at": "Γ", "least_direct_gap_eV": 4.75, "band_gap_with_spin_orbit_eV": 4.69}, "ground_state": {"method": "r²SCAN+rVV10", "program": "dft", "energy_above_hull_meV_per_atom": 25, "band_gap_eV": 4.0, "magnetic_order": "none"}, "notes_on_the_results": {"notes": ["The gap with spin–orbit coupling is HSE06's, less the 0.06 eV that the coupling takes from the gap in r²SCAN on this structure."], "on_the_method": {"known_error": "In our tests on ten ionic halides to which it gave 4 to 6 eV, HSE06 was 1.1 to 2.6 eV narrower than the measured band gap."}}, "run_times": {"this_property": ["HSE06 single point with band energies (15 atoms, 16 k-points, bands at 2 k-points): 14 s on 16 vCPUs (Intel Xeon).", "r²SCAN single point, 2 runs (15 atoms): 7 s (3×3×3 k-mesh) and 10 s (5×5×5 k-mesh) on 4 vCPUs (Intel Xeon).", "r²SCAN single point with band energies, 2 runs (15 atoms, 3×3×3 k-mesh): 6 s (bands at 2 k-points) and 14 s (bands at 22 k-points) on 4 vCPUs (Intel Xeon).", "r²SCAN+SOC single point with band energies (15 atoms, 3×3×3 k-mesh, with a search for the band edges over many further k-points): 7 s on 16 vCPUs (Intel Xeon).", "Together these used 8.1 vCPU-minutes.", "Of these, the runs added for a study of the band edges with spin–orbit coupling (methods run: r²SCAN, r²SCAN+SOC) used 4.3 vCPU-minutes.", "A calculation may also rest on runs that weren't added for it."]}}